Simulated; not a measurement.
{"formula": "Li3Ru2O6", "space_group": "C2/m", "property": "orbital make-up of the electronic states", "method": {"name": "r²SCAN, with Löwdin's projections of the states", "program": "our DFT code", "known_error": "In our tests on 61 crystals, our DFT code and VASP agreed within 0.05 eV on a centre and 1 point on a share nine times in ten, but another choice of orbitals often changes a share by 10 to 60% of itself, and typically moves a centre by 0.1 eV, or by 0.3 for an early metal's d and 0.7 for a metal's p."}, "notes": ["Our DFT code projects the states on free atoms' orbitals, made orthogonal by Löwdin's method, and our own script averages over energy, so counts and shares are approximate.", "A shell's centre is the mean energy of the middle 80% of its filled states, over all its element's atoms, and its marks are the means around their 10% and 90% points. Its count includes its share of the bonds, so a formally empty shell has one too.", "What a shell has below the lowest energy that is counted, as in the 2s bands of N, O and F, is left out, so its count can be short.", "Energies are from the valence-band top, and states are counted down to −12 eV. A shell may have gaps between its marks, so its centre is a mean and needn't be a level. Weight in a distant band can pull a mark far out, and the centre too.", "The shares of the highest filled and the lowest empty state are means over any states that are degenerate with them. Those within 0.3 eV can differ, since a flatter band nearby can outweigh that state.", "The rest of the states lies in shells that aren't named, such as most elements' outer s, or in no orbital, as between the atoms. Most metals' empty p shells aren't projected on, so their neighbours' counts and shares take in part of that weight.", "The remaining notes are on the crystal's structure and ground state.", "r²SCAN can choose the wrong magnetic order, or give one to a crystal that really has none."], "caution": "The crystal's structure or ground state is in some doubt; see the notes after the results.", "structure": {"cell": {"a": 5.104, "b": 8.488, "c": 5.066, "beta": 106.85}, "sites": [["Li", "2a", 0, 0, 0], ["Li", "4h", 0, 0.1654, 0.5], ["Ru", "4g", 0, 0.3519, 0], ["O", "4i", 0.2554, 0, 0.7472], ["O", "8j", 0.2321, 0.1807, 0.2121]], "relaxed_in": "r²SCAN", "starting_structure": "a calculated one from the Open Quantum Materials Database"}, "values": {"filled_shells": {"Ru 4d": {"electrons_per_atom": 5.8, "centre_eV": -4.45, "lower_mark_eV": -7.1, "upper_mark_eV": -0.7}, "O 2p": {"electrons_per_atom": 4.9, "centre_eV": -4.14, "lower_mark_eV": -6.8, "upper_mark_eV": -1.8}}, "shares_within_0.3_eV_of_the_valence_band_top_percent": {"Ru 4d": 69, "O 2p": 29, "the rest": 2}, "shares_within_0.3_eV_of_the_conduction_band_bottom_percent": {"Ru 4d": 63, "O 2p": 34, "the rest": 3}, "shares_of_the_highest_filled_state_percent": {"Ru 4d": 68, "O 2p": 29, "the rest": 2}, "shares_of_the_lowest_empty_state_percent": {"Ru 4d": 64, "O 2p": 32, "the rest": 4}}, "ground_state": {"method": "r²SCAN", "program": "our DFT code", "energy_above_hull_meV_per_atom": 60, "magnetic_order": "antiferromagnetic"}, "notes_on_the_results": {"notes": ["The remaining notes are on the crystal's structure and ground state.", "The pattern of the opposed spins is in doubt, since the order that was lowest in rougher runs seems to lack a change of structure by which the ground state gained.", "In its magnetic order, a distortion strains the crystal by up to 0.6% and shifts atoms by up to 0.03 Å, which is averaged out in the structure that is given.", "Without a U, the gap in r²SCAN of a compound with moments on an open d shell can be several times too narrow.", "The ground state leaves out spin–orbit coupling, which is strong on Ru, and can change or remove the moments, and with them the order and any gap."]}, "run_times": {"this_property": ["Our DFT code, r²SCAN single point with density of states (22 atoms, 144 k-points, 1,008-point k-mesh for the density of states, spin-polarised): 42 s on 16 vCPUs (AMD EPYC)."]}}